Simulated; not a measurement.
{"material": "amorphous Si₀.₈In₀.₂O₁.₁₆N₀.₅ on GaN", "family": "amorphous insulators on GaN and silicon carbide", "design": {"channel": "GaN", "host": "Si", "guest": "In", "share": 0.2, "nitrogen": 0.3}, "what": "one cell of amorphous Si₀.₈In₀.₂O₁.₁₆N₀.₅", "formula": "In9N23O53Si37", "method": "Quenched from the melt with the learned potential PET-MAD, which also gave the vibrations, and relaxed with its cell in r²SCAN (our DFT code). The gap with vibrations is from one snapshot, so its difference from the gap at rest is noisy. A gap is at Γ. It passes over one filled level for every 20 anions, and up to as many empty ones that are spread over fewer than ten atoms. The optical permittivity is from r²SCAN in VASP.", "check_against_measurements": {"summary": "Barriers for holes were compared with 18 photoemission values from three groups, mostly of simple oxides on GaN. A change of insulator within one group's values was 0.63 eV off, against 1.03 eV for predicting no change, but among the metal oxides alone it was hardly better than predicting no change. Barriers for electrons failed the same check (1.6 eV off, no better than no change), and oxynitrides, the interface's own dipole and the other properties are unchecked.", "properties": {"barrier for holes": {"bar": "missed, with an error in a change of 0.63 eV, where 0.5 was allowed and predicting no change gives 1.03", "least_change_taken_as_resolved": "0.65 eV"}}, "failed": {"barrier for electrons": "an error in a change of 1.63 eV, against a bar of 0.50 and 1.60 for predicting no change"}}, "known_limit": "Against 12 measured cases on GaN and SiC, ten of this method's conduction edges were within about 0.8 eV, as often high as low. MgO's was about 3 eV too low, and that of an oxide of Al and Ti 1.5 eV too high. So a change in the barrier for electrons between insulators was no better than predicting none.", "caveats": ["By our own rule, a cell is partly crystallised if its cations' strongest Bragg peak is over half a perfect crystal's. Glassy ones have 0.15 to 0.4 of it, and some lie between.", "The hybrid's gaps of these glasses can miss those of real films by about 2 eV either way. Silica's is 9.9 eV against a measured 8.9 (Afanas'ev and Stesmans, 2000), and MgO's barriers on GaN are 2.3 eV for holes and 0.1 for electrons, against a measured 1.2 and 2.8 (Supardan and colleagues, 2019)."], "quench_ps": 13.8, "partly_crystallised": false, "density_g_cm3": 3.262, "optical_permittivity_zz": 2.997, "gap_ev": {"r2scan": 3.276, "hse06": 4.288, "dielectric_dependent_pbe0": 5.831, "dielectric_dependent_pbe0_with_vibrations": 5.881}, "cations": {"In": {"anions_around": 4.556, "median_bond_angstrom": 2.151}, "Si": {"anions_around": 4.0, "median_bond_angstrom": 1.661}}, "largest_force_left_ev_angstrom": 0.032, "structure_from_learned_potential": {"lattice_angstrom": [[11.892, 0.0, 0.0], [0.0, 11.892, 0.0], [0.0, 0.0, 11.892]], "sites_fractional": [["O", 0.8717, 0.4682, 0.223], ["O", 0.6342, 0.6073, 0.5473], ["O", 0.1458, 0.8865, 0.7328], ["O", 0.4339, 0.1395, 0.9994], ["Si", 0.3807, 0.406, 0.3593], ["O", 0.0652, 0.5423, 0.2654], ["Si", 0.1743, 0.328, 0.9388], ["O", 0.8096, 0.1309, 0.592], ["In", 0.2497, 0.1915, 0.1942], ["N", 0.2297, 0.7937, 0.5297], ["O", 0.3275, 0.3327, 0.4638], ["O", 0.6968, 0.9222, 0.6329], ["Si", 0.4953, 0.1621, 0.7069], ["N", 0.7096, 0.5341, 0.3734], ["Si", 0.7352, 0.8438, 0.7434], ["O", 0.7237, 0.0818, 0.7764], ["Si", 0.79, 0.4393, 0.7248], ["In", 0.2001, 0.4833, 0.1432], ["Si", 0.6345, 0.0316, 0.8652], ["Si", 0.3362, 0.8841, 0.4965], ["Si", 0.5053, 0.802, 0.328], ["O", 0.7109, 0.3407, 0.2396], ["Si", 0.8881, 0.375, 0.5064], ["Si", 0.2029, 0.2757, 0.4677], ["O", 0.3566, 0.9532, 0.6124], ["Si", 0.4078, 0.0105, 0.0391], ["Si", 0.0525, 0.1278, 0.8572], ["O", 0.041, 0.0083, 0.9189], ["In", 0.5644, 0.3241, 0.5346], ["O", 0.6622, 0.5398, 0.1588], ["O", 0.8971, 0.7773, 0.9646], ["Si", 0.5568, 0.2032, 0.0124], ["O", 0.8521, 0.8962, 0.4227], ["N", 0.6526, 0.752, 0.0642], ["O", 0.4131, 0.2998, 0.2715], ["O", 0.1596, 0.4675, 0.9162], ["Si", 0.5514, 0.3951, 0.8188], ["Si", 0.1876, 0.5996, 0.9079], ["N", 0.3165, 0.0229, 0.1495], ["N", 0.471, 0.8627, 0.4494], ["O", 0.0192, 0.5447, 0.0647], ["O", 0.2398, 0.6308, 0.0372], ["Si", 0.7289, 0.6317, 0.0814], ["Si", 0.925, 0.7914, 0.4588], ["N", 0.6483, 0.8869, 0.8581], ["O", 0.8928, 0.5079, 0.7739], ["O", 0.3366, 0.9367, 0.9409], ["N", 0.1877, 0.1691, 0.3759], ["O", 0.3592, 0.1551, 0.6908], ["N", 0.5268, 0.3021, 0.7103], ["N", 0.8517, 0.6741, 0.1574], ["Si", 0.518, 0.2086, 0.2731], ["Si", 0.9502, 0.5682, 0.1779], ["N", 0.7899, 0.4541, 0.5777], ["O", 0.1433, 0.5865, 0.4721], ["O", 0.3017, 0.4897, 0.2902], ["N", 0.0593, 0.9861, 0.3003], ["O", 0.2054, 0.8295, 0.2064], ["N", 0.2304, 0.3255, 0.0764], ["Si", 0.7054, 0.0588, 0.6425], ["Si", 0.6541, 0.8751, 0.142], ["Si", 0.7721, 0.5713, 0.4952], ["Si", 0.5733, 0.8117, 0.9588], ["N", 0.6072, 0.2256, 0.3886], ["Si", 0.0769, 0.8511, 0.2556], ["O", 0.0812, 0.6771, 0.8728], ["In", 0.0057, 0.8563, 0.8493], ["O", 0.4879, 0.642, 0.7134], ["O", 0.1858, 0.2577, 0.6036], ["N", 0.7926, 0.9115, 0.1419], ["O", 0.7814, 0.1308, 0.2754], ["N", 0.5283, 0.9206, 0.0547], ["N", 0.6538, 0.4855, 0.757], ["O", 0.7012, 0.7117, 0.7234], ["O", 0.0051, 0.837, 0.1421], ["O", 0.175, 0.1115, 0.7757], ["Si", 0.6178, 0.6106, 0.6926], ["Si", 0.3041, 0.921, 0.2475], ["Si", 0.7392, 0.2429, 0.3307], ["Si", 0.0755, 0.4971, 0.3969], ["O", 0.65, 0.1086, 0.9762], ["N", 0.4928, 0.4581, 0.4314], ["O", 0.5211, 0.6683, 0.345], ["In", 0.8776, 0.9947, 0.2798], ["Si", 0.1518, 0.0331, 0.4002], ["N", 0.0365, 0.7571, 0.3588], ["In", 0.5272, 0.0337, 0.4514], ["O", 0.4724, 0.0831, 0.2967], ["O", 0.2905, 0.6278, 0.8219], ["In", 0.9259, 0.5945, 0.9169], ["O", 0.614, 0.8631, 0.2734], ["O", 0.1165, 0.0002, 0.5325], ["O", 0.5678, 0.2201, 0.1459], ["In", 0.3469, 0.7699, 0.0489], ["Si", 0.7381, 0.471, 0.2479], ["O", 0.7996, 0.3027, 0.7423], ["Si", 0.4259, 0.618, 0.8346], ["O", 0.5692, 0.3136, 0.9311], ["N", 0.0642, 0.2463, 0.9253], ["Si", 0.883, 0.213, 0.6776], ["O", 0.8418, 0.6845, 0.4903], ["O", 0.4034, 0.8195, 0.2317], ["O", 0.7627, 0.5723, 0.9666], ["O", 0.9482, 0.4823, 0.4449], ["Si", 0.2418, 0.2212, 0.7224], ["O", 0.9591, 0.136, 0.755], ["O", 0.9556, 0.2952, 0.5924], ["O", 0.8664, 0.8578, 0.7513], ["Si", 0.1248, 0.8778, 0.5981], ["N", 0.4665, 0.7213, 0.926], ["N", 0.5776, 0.1139, 0.5982], ["Si", 0.5757, 0.567, 0.4148], ["In", 0.2965, 0.9758, 0.7726], ["O", 0.1222, 0.3732, 0.4145], ["O", 0.5113, 0.0701, 0.8093], ["O", 0.8318, 0.2951, 0.4151], ["Si", 0.8805, 0.8052, 0.0977], ["O", 0.4574, 0.4869, 0.8621], ["N", 0.0217, 0.7834, 0.5669], ["N", 0.2771, 0.9569, 0.3821], ["O", 0.2611, 0.307, 0.8247], ["Si", 0.1203, 0.7206, 0.4738]]}, "structure_after_r2scan": {"lattice_angstrom": [[12.1, 0.22, -0.223], [0.22, 11.86, 0.325], [-0.223, 0.325, 11.52]], "sites_fractional": [["O", 0.8795, 0.4658, 0.2279], ["O", 0.637, 0.6085, 0.5359], ["O", 0.1475, 0.8858, 0.7377], ["O", 0.4383, 0.1509, 0.9989], ["Si", 0.3832, 0.4095, 0.3573], ["O", 0.063, 0.5519, 0.2674], ["Si", 0.172, 0.333, 0.9352], ["O", 0.7976, 0.1409, 0.6014], ["In", 0.2629, 0.1962, 0.1968], ["N", 0.2323, 0.7809, 0.5445], ["O", 0.3332, 0.3275, 0.4623], ["O", 0.6842, 0.9347, 0.6256], ["Si", 0.4886, 0.1683, 0.7181], ["N", 0.7091, 0.5236, 0.3649], ["Si", 0.7292, 0.8447, 0.7389], ["O", 0.719, 0.0761, 0.7876], ["Si", 0.7892, 0.4364, 0.7303], ["In", 0.1937, 0.4882, 0.1401], ["Si", 0.6325, 0.0251, 0.8802], ["Si", 0.3324, 0.8661, 0.4959], ["Si", 0.5028, 0.7991, 0.3219], ["O", 0.7314, 0.3296, 0.2228], ["Si", 0.894, 0.3698, 0.5141], ["Si", 0.2117, 0.2719, 0.4595], ["O", 0.3611, 0.9477, 0.6049], ["Si", 0.411, 0.0197, 0.0355], ["Si", 0.0589, 0.1254, 0.8656], ["O", 0.0616, 0.0015, 0.9315], ["In", 0.5658, 0.3226, 0.5425], ["O", 0.6731, 0.5296, 0.1396], ["O", 0.8949, 0.7881, 0.9601], ["Si", 0.5618, 0.2031, 0.0242], ["O", 0.86, 0.8888, 0.4196], ["N", 0.6421, 0.7518, 0.0732], ["O", 0.4186, 0.3059, 0.2703], ["O", 0.1539, 0.474, 0.9025], ["Si", 0.5527, 0.3996, 0.8252], ["Si", 0.184, 0.6052, 0.8921], ["N", 0.3274, 0.0324, 0.1508], ["N", 0.4641, 0.8394, 0.4518], ["O", 0.0146, 0.5461, 0.0605], ["O", 0.2332, 0.6347, 0.0261], ["Si", 0.7288, 0.6365, 0.0742], ["Si", 0.9331, 0.7802, 0.4572], ["N", 0.6478, 0.8813, 0.8569], ["O", 0.8896, 0.5027, 0.7804], ["O", 0.3333, 0.947, 0.942], ["N", 0.1979, 0.1618, 0.3753], ["O", 0.3543, 0.1551, 0.6972], ["N", 0.5201, 0.3062, 0.7216], ["N", 0.8493, 0.6741, 0.1545], ["Si", 0.5237, 0.2104, 0.2942], ["Si", 0.9493, 0.5677, 0.1767], ["N", 0.7944, 0.45, 0.5784], ["O", 0.1519, 0.5735, 0.4806], ["O", 0.3027, 0.4985, 0.2837], ["N", 0.0584, 0.9902, 0.2899], ["O", 0.201, 0.8396, 0.1867], ["N", 0.2287, 0.3322, 0.0762], ["Si", 0.696, 0.0696, 0.6491], ["Si", 0.6496, 0.8772, 0.1419], ["Si", 0.7711, 0.5679, 0.4883], ["Si", 0.5654, 0.8119, 0.9566], ["N", 0.6195, 0.251, 0.3928], ["Si", 0.0791, 0.8543, 0.251], ["O", 0.075, 0.6852, 0.8565], ["In", 0.9999, 0.8698, 0.8457], ["O", 0.4878, 0.6504, 0.7043], ["O", 0.1833, 0.2639, 0.5969], ["N", 0.7848, 0.9113, 0.1397], ["O", 0.7754, 0.1185, 0.3053], ["N", 0.5323, 0.9302, 0.043], ["N", 0.6526, 0.4848, 0.7542], ["O", 0.6958, 0.7164, 0.7099], ["O", 0.9961, 0.8392, 0.1427], ["O", 0.1719, 0.1145, 0.7744], ["Si", 0.6159, 0.6147, 0.6853], ["Si", 0.2995, 0.9208, 0.2384], ["Si", 0.7465, 0.2426, 0.3374], ["Si", 0.081, 0.4929, 0.3999], ["O", 0.6533, 0.109, 0.9857], ["N", 0.4896, 0.4627, 0.4345], ["O", 0.5277, 0.6653, 0.3224], ["In", 0.8787, 0.9942, 0.2726], ["Si", 0.1513, 0.0289, 0.3944], ["N", 0.049, 0.757, 0.3614], ["In", 0.5109, 0.0042, 0.4925], ["O", 0.4714, 0.0943, 0.3399], ["O", 0.2885, 0.6329, 0.81], ["In", 0.9227, 0.6095, 0.906], ["O", 0.6047, 0.8709, 0.2745], ["O", 0.1166, 0.9896, 0.5291], ["O", 0.5694, 0.203, 0.1633], ["In", 0.333, 0.7732, 0.039], ["Si", 0.747, 0.4602, 0.2399], ["O", 0.7989, 0.2992, 0.7588], ["Si", 0.4234, 0.6264, 0.8269], ["O", 0.5768, 0.3209, 0.9473], ["N", 0.0691, 0.2475, 0.9218], ["Si", 0.8766, 0.2079, 0.6938], ["O", 0.8496, 0.6724, 0.4771], ["O", 0.3982, 0.8191, 0.2215], ["O", 0.759, 0.6029, 0.9474], ["O", 0.965, 0.4711, 0.459], ["Si", 0.2373, 0.2251, 0.7232], ["O", 0.9514, 0.1188, 0.7727], ["O", 0.9553, 0.2849, 0.6114], ["O", 0.8592, 0.8573, 0.7413], ["Si", 0.1243, 0.8655, 0.6015], ["N", 0.4561, 0.7312, 0.9188], ["N", 0.5661, 0.1254, 0.6043], ["Si", 0.5774, 0.5605, 0.4029], ["In", 0.2925, 0.9781, 0.7649], ["O", 0.1347, 0.3703, 0.389], ["O", 0.5101, 0.0663, 0.8189], ["O", 0.8449, 0.2966, 0.4143], ["Si", 0.8746, 0.8084, 0.096], ["O", 0.4614, 0.4955, 0.8634], ["N", 0.0276, 0.7679, 0.5744], ["N", 0.2689, 0.9408, 0.3765], ["O", 0.2585, 0.3099, 0.8236], ["Si", 0.1281, 0.7082, 0.4838]]}, "run_times": ["r²SCAN and HSE06 on the channel's crystal in our DFT code (4 atoms): 11 s on 16 vCPUs (Intel Xeon).", "melt, quench and vibrations of the glass with PET-MAD, 6 runs (122 atoms): 2,942 to 3,242 s each on 4 vCPUs (AMD EPYC).", "r²SCAN relaxation of the glass in our DFT code, 5 runs (122 atoms): 268 to 362 s each on 16 vCPUs (Intel Xeon).", "levels of the glass in our DFT code, once with HSE06 and twice with dielectric-dependent PBE0, 5 runs (122 atoms): 294 to 440 s each on 16 vCPUs (Intel Xeon).", "r²SCAN relaxation of the glass in our DFT code, with no result: 646 s on 16 vCPUs (Intel Xeon).", "melt and quench of the insulator on the channel with PET-MAD, 10 runs (308 atoms): 714 to 1,751 s each on 16 vCPUs (AMD EPYC, Intel Xeon).", "r²SCAN relaxation of the stack in our DFT code, 10 runs (398 atoms): 426 to 1,520 s each on 16 vCPUs (Intel Xeon)."]}